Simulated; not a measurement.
{"formula": "Sr2ZnRuO6", "space_group": "P2_1/c", "property": "band gap", "method": {"name": "HSE06, without phonons or spin–orbit coupling", "program": "dft", "known_error": "In our one test on a magnet of a 4d or 5d metal HSE06's gap was about 2 eV wider than the measured one, and in 44 magnetic insulators of 3d metals it missed by 0.7 eV on average."}, "notes": ["The least direct gap is taken within one spin.", "Coordinates of k are in the reciprocal axes of the conventional cell.", "The remaining notes are on the crystal's structure and ground state.", "Without a U, r²SCAN can turn an insulating oxide or halide with moments into a metal.", "r²SCAN can give a metal moments that are too large, or that the real one lacks, and can choose the wrong order."], "caution": "Some of these results are doubtful; see the notes after them.", "structure": {"cell": {"a": 5.594, "b": 5.559, "c": 9.647, "beta": 125.36}, "sites": [["Sr", "4e", 0.2519, 0.0161, 0.7496], ["Zn", "2a", 0, 0, 0], ["Ru", "2d", 0.5, 0, 0.5], ["O", "4e", 0.2103, 0.004, 0.2592], ["O", "4e", 0.2643, 0.72, 0.0257], ["O", "4e", 0.3073, 0.2369, 0.0252]], "relaxed_in": "r²SCAN", "starting_structure": "a calculated one from the Open Quantum Materials Database"}, "values": {"band_gap_eV": 0.91, "gap_type": "indirect", "valence_top_at": "zone-boundary point k = (0.5, 0.5, −0.5)", "conduction_bottom_at": "zone-boundary point k = (0.5, 0, 0)", "least_direct_gap_eV": 1.18, "least_direct_gap_at": "zone-boundary point k = (0.5, 0, 0)"}, "ground_state": {"method": "r²SCAN", "program": "dft", "energy_above_hull_meV_per_atom": 10, "band_gap_eV": 0.0, "magnetic_order": "ferromagnetic"}, "notes_on_the_results": {"notes": ["Both edges belong to the majority spin.", "HSE06 can hold up moments and open a false gap in a compound of a 4d or 5d metal that is really a metal, as many ruthenates and molybdates are.", "The structure was relaxed as a metal's, since r²SCAN leaves it no gap.", "The remaining notes are on the crystal's structure and ground state.", "The ground state leaves out spin–orbit coupling, which is strong on Ru, and can change or remove the moments, and with them the order and any gap."]}, "run_times": {"this_property": ["HSE06 single point with band energies, 2 runs (20 atoms, 75 k-points, bands at 14 k-points, spin-polarised): 2.1 to 2.8 min each on 16 vCPUs (AMD EPYC).", "PBEsol+U single point, 6 runs (20 atoms, 12 k-points, spin-polarised): 8 to 12 s each on 4 vCPUs (AMD EPYC), summing to 60 s.", "PBEsol+U search for the lowest filling of the orbitals (20 atoms, 12 k-points, spin-polarised, light settings): 96 s on 4 vCPUs (AMD EPYC).", "Together these used 89 vCPU-minutes."]}}